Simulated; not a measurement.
{"formula": "CoPt14Cu", "space_group": "Amm2", "property": "relaxed structure and formation energy", "method": {"name": "r²SCAN", "program": "dft", "known_error": "On magnetic metals in our tests, it missed measured formation enthalpies by 0.08 eV per atom and volumes by 2% on average. Its competing phases and elements may have used any of our builds. Put on one zero, their energies agreed within 0.13 meV per atom in nine of ten, but about one magnetic run in fifty ended in another state."}, "notes": ["A learned potential took the relaxation's first steps, and DFT finished it. No distortion of lower symmetry was looked for, except any that an order of spins or orbitals brings, so the crystal may be unstable against one.", "The values with spin–orbit coupling rest on a further run, with no atom moved and the spins started along c. All the others leave it out.", "The hull is built from a list of measured and predicted phases of these elements, in the same method. Most of those were relaxed by a learned potential and then loosely by DFT, which in a few left the potential's cell as it was.", "In our tests the cohesive energies of 22 transition metals missed by 0.4 eV per atom on average, and a compound carries its elements' errors in proportion.", "The states at the Fermi level are averaged over about 0.1 eV.", "A label such as Pt1 counts that element's sites, in the structure's order.", "The formation energy is relative to ferromagnetic fcc Co (lower in r²SCAN than its usual form), fcc Pt and fcc Cu.", "Our list of phases has no other structure of this formula, so none was compared.", "r²SCAN puts the magnetic metals Cr, Fe and Co too low in energy beside many of their compounds, so one that has been made can seem unstable, most of all where that element is among its competing phases. In our tests, the formation energies of CoSb, Co₂P, Zr₂Co, HfCo₂, FeGe, FeSi and Cr₃Si lay about 0.1 to 0.2 eV per atom above measured ones, but those of Pt's alloys with Cr or Fe (CrPt₃, FePt, FePt₃ and Fe₃Pt) lay about as far below.", "r²SCAN can give a metal moments that are too large, or that the real one lacks, and can choose the wrong order."], "structure": {"cell": {"a": 9.158, "b": 5.49, "c": 9.515}, "sites": [["Co", "2a", 0, 0, 0], ["Pt", "2b", 0.5, 0, 0.1706], ["Pt", "2b", 0.5, 0, 0.6717], ["Pt", "4c", 0.2442, 0, 0.8344], ["Pt", "4c", 0.2445, 0, 0.3347], ["Pt", "4d", 0, 0.2502, 0.2484], ["Pt", "4e", 0.5, 0.2496, 0.4215], ["Pt", "8f", 0.2395, 0.2498, 0.0821], ["Cu", "2a", 0, 0, 0.497]], "relaxed_in": "r²SCAN", "before_relaxation": {"source": "a calculated one from the Alexandria database", "space_group": "Amm2", "cell": {"a": 9.206, "b": 5.552, "c": 9.611}, "sites": [["Co", "2a", 0, 0, 0], ["Pt", "2b", 0.5, 0, 0.1682], ["Pt", "2b", 0.5, 0, 0.6683], ["Pt", "4c", 0.2435, 0, 0.8364], ["Pt", "4c", 0.2456, 0, 0.3359], ["Pt", "4d", 0, 0.2499, 0.2511], ["Pt", "4e", 0.5, 0.25, 0.4186], ["Pt", "8f", 0.2397, 0.2493, 0.0832], ["Cu", "2a", 0, 0, 0.4996]]}}, "values": {"formation_energy_eV_per_atom": -0.029, "energy_above_hull_meV_per_atom": 54, "cohesive_energy_eV_per_atom": 5.54, "band_gap_eV": 0.0, "states_at_fermi_level_per_eV_per_atom": 1.3, "unenhanced_sommerfeld_coefficient_mJ_per_K2_per_mol_of_atoms": 3.06, "density_g_per_cm3": 19.81, "volume_Å3_per_atom": 14.95, "magnetic_order": "antiferromagnetic", "kind_of_order_is_decided_in_this_method": true, "net_moment_μB_per_formula_unit": 0.0, "formation_energy_with_spin_orbit_eV_per_atom": -0.025, "band_gap_with_spin_orbit_eV": 0.0, "states_at_fermi_level_with_spin_orbit_per_eV_per_atom": 1.23, "dimensions_of_bonding": 3, "is_polar": true, "nearest_neighbours_Å": {"Co–Pt": 2.7, "Pt–Cu": 2.71, "Pt–Pt": 2.71}, "neighbours": {"Co": "10 Pt at 2.70 to 2.76 Å and 2 Cu at 2.75 Å [anticuboctahedron]", "Pt1, Pt2 and Pt6": "12 Pt at 2.74 to 2.88 Å [anticuboctahedron]", "Pt3": "11 Pt at 2.73 to 2.84 Å and 1 Co at 2.74 Å [cuboctahedron]", "Pt4": "1 Cu at 2.72 Å and 11 Pt at 2.73 to 2.83 Å [cuboctahedron]", "Pt5": "8 Pt (2 at 2.71, 1 at 2.74 and 5 at 2.75 Å), 2 Co at 2.73 and 2.76 Å and 2 Cu at 2.74 and 2.76 Å [anticuboctahedron]", "Pt7": "1 Co at 2.70 Å, 10 Pt at 2.71 to 2.88 Å and 1 Cu at 2.71 Å [cuboctahedron]", "Cu": "10 Pt at 2.71 to 2.76 Å and 2 Co at 2.75 Å [anticuboctahedron]"}, "lowest_mixture_of_other_formulas": [{"formula": "CoPt8", "space_group": "I4/mmm", "share_of_atoms": 0.562, "formation_energy_eV_per_atom": -0.078, "structure_is_from": "OQMD"}, {"formula": "Pt7Cu", "space_group": "Fm-3m", "share_of_atoms": 0.375, "formation_energy_eV_per_atom": -0.082, "structure_is_from": "the Materials Project"}, {"formula": "Pt3Cu", "space_group": "Cmmm", "share_of_atoms": 0.062, "formation_energy_eV_per_atom": -0.141, "structure_is_from": "Alexandria"}], "energy_above_that_mixture_meV_per_atom": 54}, "run_times": {"relaxation_and_ground_state": ["The learned potential PET-OMat, first guess at the structure, which DFT may not use (16 atoms): 6 s on 4 vCPUs (AMD EPYC).", "r²SCAN single point, 2 runs (16 atoms): 80 s (180 k-points, light settings) and 95 s (48 k-points, spin-polarised) on 4 vCPUs (Intel Xeon).", "r²SCAN single point, 9 runs (spin-polarised): from 17 s (16 atoms, 192 k-points, light settings) to 3.5 min (32 atoms, 320 k-points) on 16 vCPUs, summing to 17 min.", "r²SCAN relaxation, 4 runs (spin-polarised): from 73 s (16 atoms, 180 k-points, 5 steps) to 5.1 min (16 atoms, 1,008 k-points, 4 steps) on 16 vCPUs (Intel Xeon), summing to 13 min.", "r²SCAN single point with band energies (32 atoms, 320 k-points, bands at 120 k-points, spin-polarised): 2.4 min on 16 vCPUs (AMD EPYC).", "r²SCAN single point with density of states (32 atoms, 54 k-points, 432-point k-mesh for the density of states, spin-polarised): 3.8 min on 16 vCPUs (Intel Xeon).", "r²SCAN+SOC single point with density of states (32 atoms, 54 k-points, 432-point k-mesh for the density of states): 8.2 min on 16 vCPUs (Intel Xeon).", "Together these used 12 vCPU-hours."]}}